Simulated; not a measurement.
{"material": "amorphous SiO₂/largely crystalline HfO₂ with an oxide layer of 75% B and 25% Ba", "family": "dipole layers between amorphous silica and largely crystalline hafnia", "design": {"dopant": "B", "codopant": "Ba", "share": 25}, "added_cations_1e14_per_cm2": {"B": 5.44, "Ba": 1.81}, "method": "Learned potentials made this structure. NEP89 quenched the two films, and PET-MAD relaxed them, and then, with every mass set to 25 u, melted the middle of the stack at 5000 K, held it at 3200 K for 4.5 ps, cooled it to 1400 K in 9 ps and then to 100 K, and relaxed it. r²SCAN at 500 eV (PAW, Γ point, dipole correction) then relaxed it for up to 12 steps, towards 0.12 eV/Å. Atoms tagged 0 stayed where the potentials put them, and those tagged 2 moved as one body. The undoped stacks' and crystalline oxides' values were calculated beforehand in the DFT code, with the same PAW files. A threshold shift is the vacuum step of a blank, which is the same stack with a layer of HfO₂, less this stack's.", "check_against_measurements": "This method missed its check: for six elements, differences between mean shifts were 0.32 V off, where 0.25 was allowed and predicting no change gives 0.44. That supports a large change's direction, and not its size. The other quantities are unchecked. No measured shift was compared for B. No measured shift was compared for Ba.", "limits": "There is no silicon channel, gate metal or fixed charge, and the layer was put at the interface by hand. The potentials have no explicit long-range electrostatics. PET-MAD's energies favour large dipoles more than r²SCAN's do, so it probably exaggerates differences between layers. The slab's free faces can set its gap. The melt's height is fixed by an assumed volume for each oxide, which the added thickness mostly repeats.", "note": "This is one small glass. Its step scatters from glass to glass by 0.6 to 1.2 V, depending on the layer, so only the mean of many is a prediction. A state's shares are as the DFT code divides it among the atoms, and another division would give other shares.", "zero_of_the_shifts": "The blank only adds HfO₂ to HfO₂, which should shift nothing, yet its vacuum step lies 0.26 ± 0.05 V from that of the stack with no layer, for an unknown cause. So the zero of these shifts is unsure by about that much, and those from the blank were mostly more negative than the measured ones.", "threshold_shift_of_all_cells_V": {"mean": -0.662, "standard_error": 0.083, "cells": 128, "mean_from_the_stack_with_no_layer": -0.397}, "r2SCAN": {"vacuum_step_hafnia_less_silica_eV": -1.779, "slab_gap_eV": 3.846, "highest_filled_state_shares": {"O": 0.95, "Si": 0.05, "Hf": 0.0, "B": 0.0, "Ba": 0.01}, "lowest_empty_state_shares": {"O": 0.39, "Si": 0.0, "Hf": 0.6, "B": 0.0, "Ba": 0.0}, "threshold_shift_V": 1.045, "largest_force_left_eV_per_angstrom": 0.079, "dopants": {"B": {"effective_coordination_number": 3.11, "oxygen_bond_angstrom": 1.389, "share_of_its_oxygens_on_Si": 0.11, "share_of_its_oxygens_on_Hf": 0.89}, "Ba": {"effective_coordination_number": 6.02, "oxygen_bond_angstrom": 2.772, "share_of_its_oxygens_on_Si": 0.33, "share_of_its_oxygens_on_Hf": 0.67}}, "Si_O_Si_bridges": 46, "oxygens_on_one_Si": 4, "O_O_bonds": 0}, "structure_from_the_learned_potentials": {"cell_angstrom": [10.5, 10.5, 29.0], "elements": "O O Si O O O O O O O Si O O O Si Si O O Si Si O O Si Si O O Si O Si Si O Si Si Si Si Si O Si Si O Si O Si O O O O O Si O O O O O O Si O O O O O O O Si O O Si O O O O O O Hf Hf Hf O O O Hf O O O O O Hf O O O Hf Hf Hf O O O Hf O O O O O Hf O O O O O O O Hf O O O O Hf O Hf O O Hf Hf O O O Hf O O O O O Hf O Hf Hf Hf Hf O Hf O O O Hf O Hf O O O B O B B Ba O O O O O B Ba B O B O", "tags": "1010001011010010111101101000001110001111111110101111000010000010000101112211222121112211111212222121121221212212111112122111222222211112111222211111111111111111111", "positions_angstrom": [[8.423, 8.817, 10.045], [10.096, 2.97, 6.124], [1.136, 9.622, 11.253], [10.276, 7.886, 8.247], [8.275, 9.634, 7.603], [0.673, 5.413, 7.365], [8.388, 4.779, 10.459], [6.567, 9.819, 5.458], [1.163, 6.314, 9.853], [1.039, 0.548, 11.972], [7.968, 6.648, 6.472], [8.259, 6.565, 17.969], [10.433, 0.871, 7.668], [6.603, 4.826, 8.465], [6.334, 7.266, 12.232], [10.237, 1.318, 6.113], [4.562, 3.4, 13.075], [9.681, 2.094, 13.058], [8.447, 1.588, 12.067], [2.386, 5.453, 10.538], [8.426, 7.992, 5.617], [3.282, 2.378, 11.137], [6.093, 3.402, 12.454], [3.906, 7.888, 8.023], [3.55, 6.546, 10.798], [9.047, 0.356, 5.489], [1.273, 0.52, 8.499], [5.052, 3.951, 6.643], [8.095, 9.594, 5.991], [8.754, 8.41, 8.555], [5.955, 3.821, 10.877], [3.83, 8.116, 10.962], [3.057, 2.764, 9.593], [2.573, 0.771, 5.959], [4.541, 2.48, 7.094], [5.128, 10.182, 6.124], [2.534, 8.882, 11.573], [0.706, 1.472, 13.251], [8.768, 8.991, 11.602], [7.812, 7.96, 12.407], [6.814, 4.973, 10.1], [5.115, 8.312, 11.942], [3.044, 3.298, 12.445], [2.836, 4.358, 9.451], [2.418, 4.774, 12.051], [2.347, 10.496, 7.395], [6.947, 2.012, 12.542], [4.578, 6.407, 7.874], [9.482, 3.573, 10.121], [0.294, 3.831, 10.937], [6.412, 6.355, 10.88], [8.743, 2.17, 10.583], [7.896, 7.128, 8.042], [5.435, 1.147, 6.806], [3.135, 2.264, 6.298], [9.962, 4.317, 7.086], [8.469, 10.479, 12.09], [4.354, 2.448, 8.7], [2.32, 7.533, 7.784], [6.473, 6.124, 6.115], [8.878, 5.3, 6.362], [1.109, 0.936, 5.278], [4.117, 8.628, 9.454], [0.96, 6.769, 8.259], [9.624, 3.639, 8.533], [4.681, 8.892, 7.009], [5.628, 5.337, 7.266], [1.79, 1.918, 9.092], [3.78, 10.468, 5.2], [10.374, 8.684, 11.754], [0.811, 0.589, 14.581], [1.025, 9.929, 9.66], [5.758, 5.787, 21.79], [7.012, 2.285, 23.371], [6.448, 3.561, 17.009], [6.044, 1.994, 19.649], [8.481, 5.789, 21.976], [5.758, 2.286, 21.789], [5.72, 0.536, 23.746], [1.464, 1.277, 16.321], [5.719, 7.542, 23.745], [0.213, 2.857, 15.955], [1.928, 1.926, 18.403], [4.395, 4.26, 20.131], [0.466, 4.038, 23.738], [9.597, 7.537, 22.264], [8.993, 9.527, 17.312], [5.355, 5.533, 17.646], [9.751, 2.243, 17.957], [5.195, 6.605, 15.837], [8.664, 0.56, 18.486], [7.015, 9.284, 23.371], [7.124, 7.503, 19.739], [3.233, 2.288, 21.985], [5.761, 9.282, 21.788], [9.595, 4.037, 22.263], [0.466, 0.537, 23.738], [7.216, 1.797, 17.9], [8.482, 9.286, 21.977], [6.824, 3.972, 19.262], [9.525, 7.248, 19.934], [4.345, 7.54, 22.276], [2.765, 4.562, 16.964], [8.162, 7.536, 23.794], [2.907, 4.037, 23.798], [4.56, 7.561, 20.136], [5.719, 4.04, 23.746], [6.057, 8.301, 16.152], [8.16, 4.037, 23.79], [1.757, 9.286, 23.371], [1.757, 4.092, 19.862], [0.465, 7.537, 23.738], [9.726, 4.072, 20.174], [0.8, 10.041, 17.198], [5.797, 5.66, 19.62], [6.265, 4.906, 15.389], [0.394, 2.537, 19.699], [0.508, 5.781, 21.782], [8.223, 5.988, 14.65], [1.759, 5.785, 23.37], [7.014, 5.787, 23.371], [4.86, 2.556, 18.168], [4.617, 0.456, 20.171], [3.384, 1.352, 15.972], [9.596, 0.538, 22.265], [3.23, 9.29, 21.985], [2.906, 0.538, 23.8], [3.231, 5.789, 21.984], [0.505, 2.285, 21.783], [8.162, 0.536, 23.793], [4.346, 0.538, 22.276], [9.965, 0.696, 20.04], [9.301, 5.968, 16.341], [1.773, 6.261, 16.702], [5.787, 9.152, 19.726], [4.347, 4.04, 22.274], [1.872, 2.638, 13.368], [3.183, 3.561, 18.53], [8.578, 3.874, 16.57], [0.507, 9.283, 21.783], [8.478, 2.286, 21.977], [1.759, 2.287, 23.37], [2.905, 7.538, 23.798], [0.523, 5.738, 19.612], [0.017, 7.805, 16.694], [1.865, 6.913, 18.713], [7.122, 4.443, 13.174], [5.47, 9.455, 16.603], [0.123, 5.195, 17.758], [8.356, 7.132, 19.184], [9.683, 3.058, 16.791], [2.199, 9.368, 19.407], [5.054, 9.482, 17.914], [6.012, 6.534, 13.69], [7.201, 0.186, 19.808], [5.348, 0.019, 15.78], [5.559, 2.359, 15.721], [10.274, 9.093, 17.016], [10.118, 5.171, 12.921], [6.997, 5.396, 14.22], [0.484, 5.781, 15.25], [4.755, 1.272, 15.846], [3.337, 7.067, 15.773]]}, "structure_after_r2SCAN": {"cell_angstrom": [10.5, 10.5, 29.0], "elements": "O O Si O O O O O O O Si O O O Si Si O O Si Si O O Si Si O O Si O Si Si O Si Si Si Si Si O Si Si O Si O Si O O O O O Si O O O O O O Si O O O O O O O Si O O Si O O O O O O Hf Hf Hf O O O Hf O O O O O Hf O O O Hf Hf Hf O O O Hf O O O O O Hf O O O O O O O Hf O O O O Hf O Hf O O Hf Hf O O O Hf O O O O O Hf O Hf Hf Hf Hf O Hf O O O Hf O Hf O O O B O B B Ba O O O O O B Ba B O B O", "tags": "1010001011010010111101101000001110001111111110101111000010000010000101112211222121112211111212222121121221212212111112122111222222211112111222211111111111111111111", "positions_angstrom": [[8.438, 8.859, 10.036], [10.096, 2.97, 6.124], [1.124, 9.66, 11.277], [10.276, 7.886, 8.247], [8.275, 9.634, 7.603], [0.673, 5.413, 7.365], [8.395, 4.846, 10.447], [6.567, 9.819, 5.458], [1.163, 6.329, 9.854], [1.047, 0.566, 12.037], [7.968, 6.648, 6.472], [8.155, 6.875, 17.943], [10.433, 0.871, 7.668], [6.603, 4.826, 8.465], [6.317, 7.362, 12.174], [10.237, 1.318, 6.113], [4.558, 3.448, 13.087], [9.68, 2.168, 13.034], [8.439, 1.663, 12.065], [2.389, 5.472, 10.534], [8.426, 7.992, 5.617], [3.294, 2.41, 11.144], [6.092, 3.49, 12.488], [3.906, 7.888, 8.023], [3.545, 6.58, 10.792], [9.047, 0.356, 5.489], [1.273, 0.52, 8.499], [5.052, 3.951, 6.643], [8.095, 9.594, 5.991], [8.754, 8.41, 8.555], [5.963, 3.898, 10.907], [3.805, 8.157, 10.941], [3.059, 2.772, 9.594], [2.573, 0.771, 5.959], [4.541, 2.48, 7.094], [5.128, 10.182, 6.124], [2.512, 8.898, 11.584], [0.693, 1.547, 13.267], [8.76, 9.063, 11.592], [7.795, 8.036, 12.381], [6.817, 5.025, 10.093], [5.105, 8.405, 11.882], [3.052, 3.335, 12.445], [2.834, 4.368, 9.454], [2.432, 4.805, 12.047], [2.347, 10.496, 7.395], [6.965, 2.113, 12.586], [4.578, 6.407, 7.874], [9.478, 3.625, 10.123], [0.278, 3.895, 10.955], [6.418, 6.431, 10.838], [8.717, 2.237, 10.58], [7.896, 7.128, 8.042], [5.435, 1.147, 6.806], [3.135, 2.264, 6.298], [9.962, 4.317, 7.086], [8.453, 10.552, 12.071], [4.354, 2.448, 8.7], [2.32, 7.533, 7.784], [6.473, 6.124, 6.115], [8.878, 5.3, 6.362], [1.109, 0.936, 5.278], [4.091, 8.661, 9.437], [0.96, 6.769, 8.259], [9.624, 3.639, 8.533], [4.681, 8.892, 7.009], [5.628, 5.337, 7.266], [1.795, 1.916, 9.103], [3.78, 10.468, 5.2], [10.356, 8.73, 11.782], [0.718, 0.757, 14.662], [1.007, 9.958, 9.685], [5.563, 6.138, 21.775], [6.818, 2.636, 23.357], [6.319, 3.878, 17.03], [5.909, 2.3, 19.66], [8.286, 6.14, 21.962], [5.564, 2.636, 21.775], [5.526, 0.887, 23.732], [1.287, 1.566, 16.369], [5.524, 7.893, 23.731], [0.089, 3.164, 15.891], [1.763, 2.207, 18.459], [4.191, 4.643, 20.118], [0.271, 4.388, 23.723], [9.402, 7.888, 22.25], [8.834, 9.792, 17.313], [5.245, 5.893, 17.621], [9.651, 2.485, 17.878], [5.106, 6.888, 15.773], [8.51, 0.848, 18.461], [6.82, 9.635, 23.357], [6.956, 7.842, 19.676], [3.038, 2.639, 21.971], [5.566, 9.633, 21.773], [9.4, 4.388, 22.249], [0.272, 0.888, 23.724], [7.098, 2.14, 17.924], [8.288, 9.637, 21.963], [6.647, 4.306, 19.29], [9.348, 7.589, 19.932], [4.15, 7.891, 22.261], [2.641, 4.856, 17.014], [7.967, 7.886, 23.78], [2.712, 4.388, 23.783], [4.375, 7.914, 20.13], [5.524, 4.39, 23.732], [5.885, 8.622, 16.063], [7.965, 4.388, 23.775], [1.563, 9.637, 23.356], [1.558, 4.416, 19.863], [0.27, 7.888, 23.724], [9.522, 4.404, 20.146], [0.636, 10.319, 17.248], [5.621, 5.995, 19.598], [6.198, 5.172, 15.409], [0.192, 2.875, 19.684], [0.314, 6.132, 21.767], [8.165, 6.187, 14.596], [1.564, 6.136, 23.355], [6.819, 6.138, 23.356], [4.718, 2.877, 18.212], [4.45, 0.796, 20.153], [3.209, 1.691, 16.068], [9.401, 0.889, 22.251], [3.036, 9.641, 21.971], [2.712, 0.889, 23.786], [3.036, 6.14, 21.969], [0.311, 2.636, 21.769], [7.967, 0.887, 23.778], [4.152, 0.889, 22.262], [9.745, 1.047, 20.042], [9.198, 6.257, 16.301], [1.663, 6.553, 16.691], [5.616, 9.475, 19.705], [4.152, 4.39, 22.26], [1.886, 2.68, 13.373], [3.015, 3.839, 18.571], [8.459, 4.158, 16.564], [0.313, 9.633, 21.769], [8.284, 2.637, 21.962], [1.565, 2.638, 23.355], [2.71, 7.888, 23.784], [0.344, 6.068, 19.58], [-0.115, 8.096, 16.648], [1.687, 7.244, 18.694], [7.07, 4.562, 13.225], [5.29, 9.758, 16.556], [-0.003, 5.467, 17.736], [8.202, 7.467, 19.149], [9.559, 3.342, 16.738], [2.066, 9.71, 19.396], [4.899, 9.754, 17.878], [5.958, 6.677, 13.638], [7.039, 0.483, 19.779], [5.14, 0.339, 15.762], [5.388, 2.679, 15.78], [10.121, 9.368, 17.02], [10.095, 5.358, 12.882], [6.93, 5.58, 14.214], [0.39, 6.064, 15.234], [4.573, 1.599, 15.891], [3.24, 7.29, 15.729]]}, "run_times": ["melt and quench of 2 cells with the learned potential PET-MAD, 64 runs (163 atoms): 2,264 to 5,945 s each on 4 vCPUs (AMD EPYC, Intel Xeon).", "r²SCAN relaxation, 128 runs (163 atoms): 100 to 1,123 s each on 16 vCPUs (AMD EPYC, Intel Xeon).", "HSE06 single point, 4 runs (163 atoms): 363 to 443 s each on 16 vCPUs (AMD EPYC)."]}